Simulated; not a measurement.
{"formula": "CdO2", "space_group": "Pa-3", "property": "spin–orbit splittings at the band edges", "method": {"name": "r²SCAN with spin–orbit coupling", "program": "dft", "known_error": "In our tests on 11 semiconductors with no atom heavier than tellurium, r²SCAN's split-off energies were typically 5% under the measured ones (in Carrier and Wei, arXiv:cond-mat/0403409), while its gaps are usually too narrow, and its spin splittings have had only one test against measurement (Sakano et al., arXiv:1205.3005)."}, "notes": ["The bands, and so the gap, were made self-consistent with spin–orbit coupling, with no atom moved.", "The crystal has an inversion, which with time reversal keeps every level twofold, so no band's spins are split.", "Coordinates of k are in the reciprocal axes of the conventional cell.", "The remaining notes are on the crystal's structure and ground state.", "The gap of an oxide of Zn, Cd, In or tetravalent Sn in r²SCAN is often half the real one."], "structure": {"cell": {"a": 5.314}, "sites": [["Cd", "4a", 0, 0, 0], ["O", "8c", 0.4193, 0.4193, 0.4193]], "relaxed_in": "r²SCAN", "starting_structure": "a calculated one from the Materials Project"}, "values": {"r²SCAN_gap_without_the_coupling_eV": 1.9, "r²SCAN_gap_with_the_coupling_eV": 1.9, "valence_top_at": "Γ", "conduction_bottom_at": "near k = (0.14, 0.11, 0.11)", "valence_spin_splitting_meV": 0, "valence_spin_splitting_coefficient_α_eV_Å": 0, "conduction_spin_splitting_meV": 0, "conduction_spin_splitting_coefficient_α_eV_Å": 0}, "ground_state": {"method": "r²SCAN", "program": "dft", "energy_above_hull_meV_per_atom": 177, "magnetic_order": "none"}, "notes_on_the_results": {"notes": ["Without the coupling, neither edge is a threefold level that lies clear of the other bands, so no split-off energy is given."]}, "run_times": {"this_property": ["r²SCAN+SOC single point with band energies (12 atoms, 54 k-points, with a search for the band edges over many further k-points): 8 s on 16 vCPUs (AMD EPYC)."]}}